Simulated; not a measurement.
{"series": "on α-cristobalite SiO₂(101) with 4.9 single silanols per nm²: first AlMe₂(OiPr) monomer binds at O–H and loses Me as CH₄; and in this step HY replaces the grafted group's Me with Y, releasing CH₄", "what_changes": "the molecule HY", "about": "These values are gathered from the members' own records, and the series may have further members that aren't given here. A pair of members is compared in the methods that have both. The methods disagree on it if two put it in opposite orders, each by more than any stated margin, and it's otherwise too close to tell if one is within that margin. Signs are counted likewise. A percentage is null where the mean size is within the margin. Agreement between methods doesn't show that they're right.", "quantities": [{"quantity": "the barrier from the lowest earlier minimum on the surface to the saddle, in eV", "methods_and_checks": ["Plane-wave PAW DFT on slabs in the DFT code, with no zero-point terms. A learned potential proposed the structures, r²SCAN+rVV10 converged them, and any other method is a single point on those. This sort of step missed our check against measurements. Against 4 measured apparent activation energies, of silanes with silica's OH and of water with Al–CH₃, with zero-point terms added, r²SCAN+rVV10 was off by 0.27 eV on average (31% of their mean size), and too low in 2. On the same structures the error was 0.26 eV (30%) in HSE06-D3(BJ), 0.28 eV (33%) in rev-vdW-DF2, 0.48 eV (56%) in RPBE. Of 5 differences over 0.3 eV between those cases, r²SCAN+rVV10 had the right sign in 3, and was off by 0.45 eV (55%) on average. One reference was measured in supercritical CO₂, and one is our slope through two measured rates. No barrier of a metal precursor, or on a nitride, was checked. As a rough test of energies, one molecule's ligand exchanges in r²SCAN+rVV10 released this share of a whole cycle's measured heat, which includes the film's condensation: 72% for Al₂O₃. RPBE has no dispersion term, so can put a state that dispersion binds, as it does a large adsorbed molecule, far too high. The methods' agreement is therefore also counted without it. A value “on a cluster” is a hybrid's on the slab, corrected to the named method on a cluster that is cut from it, and so isn't independent of that hybrid's."], "members": [{"member": "H₂O", "note": "Its own record lists a doubt.", "r²SCAN+rVV10": 1.22, "CCSD(T) on a cluster": 1.35, "HSE06-D3(BJ)": 1.31, "rev-vdW-DF2": 1.23, "RPBE": 1.19, "ωB97M-V": 1.29}, {"member": "NH₃", "r²SCAN+rVV10": 1.79, "CCSD(T) on a cluster": 1.99, "HSE06-D3(BJ)": 1.85, "rev-vdW-DF2": 1.75, "RPBE": 1.75, "ωB97M-V": 1.94}], "agreement": {"margin": 0.03, "all methods but CCSD(T) on a cluster and RPBE": {"on_each_member's_sign": {"agree": 2, "disagree": 0}, "on_each_pair's_order": {"agree": 1, "disagree": 0}}, "all methods": {"on_each_member's_sign": {"agree": 2, "disagree": 0}, "on_each_pair's_order": {"agree": 1, "disagree": 0}}, "HSE06-D3(BJ) against r²SCAN+rVV10": {"on_each_member's_sign": {"agree": 2, "disagree": 0}, "on_each_pair's_order": {"agree": 1, "disagree": 0}, "mean_difference": 0.075, "mean_absolute_difference_as_percent_of_the_mean_size": 5.0, "mean_absolute_difference_in_changes_between_members_as_percent_of_their_mean_size": 5.3}, "rev-vdW-DF2 against r²SCAN+rVV10": {"on_each_member's_sign": {"agree": 2, "disagree": 0}, "on_each_pair's_order": {"agree": 1, "disagree": 0}, "mean_difference": -0.015, "mean_absolute_difference_as_percent_of_the_mean_size": 1.7, "mean_absolute_difference_in_changes_between_members_as_percent_of_their_mean_size": 8.8}, "ωB97M-V against r²SCAN+rVV10": {"on_each_member's_sign": {"agree": 2, "disagree": 0}, "on_each_pair's_order": {"agree": 1, "disagree": 0}, "mean_difference": 0.11, "mean_absolute_difference_as_percent_of_the_mean_size": 7.3, "mean_absolute_difference_in_changes_between_members_as_percent_of_their_mean_size": 14.0}, "CCSD(T) on a cluster against r²SCAN+rVV10": {"on_each_member's_sign": {"agree": 2, "disagree": 0}, "on_each_pair's_order": {"agree": 1, "disagree": 0}, "mean_difference": 0.165, "mean_absolute_difference_as_percent_of_the_mean_size": 11.0, "mean_absolute_difference_in_changes_between_members_as_percent_of_their_mean_size": 12.3}, "RPBE against r²SCAN+rVV10": {"on_each_member's_sign": {"agree": 2, "disagree": 0}, "on_each_pair's_order": {"agree": 1, "disagree": 0}, "mean_difference": -0.035, "mean_absolute_difference_as_percent_of_the_mean_size": 2.3, "mean_absolute_difference_in_changes_between_members_as_percent_of_their_mean_size": 1.8}}}, {"quantity": "the largest rise on the whole way from the reactants to the products, any desorption included, in eV", "methods_and_checks": ["Plane-wave PAW DFT on slabs in the DFT code, with no zero-point terms. A learned potential proposed the structures, r²SCAN+rVV10 converged them, and any other method is a single point on those. This sort of step missed our check against measurements. Against 4 measured apparent activation energies, of silanes with silica's OH and of water with Al–CH₃, with zero-point terms added, r²SCAN+rVV10 was off by 0.27 eV on average (31% of their mean size), and too low in 2. On the same structures the error was 0.26 eV (30%) in HSE06-D3(BJ), 0.28 eV (33%) in rev-vdW-DF2, 0.48 eV (56%) in RPBE. Of 5 differences over 0.3 eV between those cases, r²SCAN+rVV10 had the right sign in 3, and was off by 0.45 eV (55%) on average. One reference was measured in supercritical CO₂, and one is our slope through two measured rates. No barrier of a metal precursor, or on a nitride, was checked. As a rough test of energies, one molecule's ligand exchanges in r²SCAN+rVV10 released this share of a whole cycle's measured heat, which includes the film's condensation: 72% for Al₂O₃. RPBE has no dispersion term, so can put a state that dispersion binds, as it does a large adsorbed molecule, far too high. The methods' agreement is therefore also counted without it. A value “on a cluster” is a hybrid's on the slab, corrected to the named method on a cluster that is cut from it, and so isn't independent of that hybrid's."], "members": [{"member": "H₂O", "note": "Its own record lists a doubt.", "r²SCAN+rVV10": 1.22, "CCSD(T) on a cluster": 1.35, "HSE06-D3(BJ)": 1.31, "rev-vdW-DF2": 1.23, "RPBE": 1.19, "ωB97M-V": 1.29}, {"member": "NH₃", "r²SCAN+rVV10": 1.79, "CCSD(T) on a cluster": 1.99, "HSE06-D3(BJ)": 1.85, "rev-vdW-DF2": 1.75, "RPBE": 1.75, "ωB97M-V": 1.94}], "agreement": {"margin": 0.03, "all methods but CCSD(T) on a cluster and RPBE": {"on_each_member's_sign": {"agree": 2, "disagree": 0}, "on_each_pair's_order": {"agree": 1, "disagree": 0}}, "all methods": {"on_each_member's_sign": {"agree": 2, "disagree": 0}, "on_each_pair's_order": {"agree": 1, "disagree": 0}}, "HSE06-D3(BJ) against r²SCAN+rVV10": {"on_each_member's_sign": {"agree": 2, "disagree": 0}, "on_each_pair's_order": {"agree": 1, "disagree": 0}, "mean_difference": 0.075, "mean_absolute_difference_as_percent_of_the_mean_size": 5.0, "mean_absolute_difference_in_changes_between_members_as_percent_of_their_mean_size": 5.3}, "rev-vdW-DF2 against r²SCAN+rVV10": {"on_each_member's_sign": {"agree": 2, "disagree": 0}, "on_each_pair's_order": {"agree": 1, "disagree": 0}, "mean_difference": -0.015, "mean_absolute_difference_as_percent_of_the_mean_size": 1.7, "mean_absolute_difference_in_changes_between_members_as_percent_of_their_mean_size": 8.8}, "ωB97M-V against r²SCAN+rVV10": {"on_each_member's_sign": {"agree": 2, "disagree": 0}, "on_each_pair's_order": {"agree": 1, "disagree": 0}, "mean_difference": 0.11, "mean_absolute_difference_as_percent_of_the_mean_size": 7.3, "mean_absolute_difference_in_changes_between_members_as_percent_of_their_mean_size": 14.0}, "CCSD(T) on a cluster against r²SCAN+rVV10": {"on_each_member's_sign": {"agree": 2, "disagree": 0}, "on_each_pair's_order": {"agree": 1, "disagree": 0}, "mean_difference": 0.165, "mean_absolute_difference_as_percent_of_the_mean_size": 11.0, "mean_absolute_difference_in_changes_between_members_as_percent_of_their_mean_size": 12.3}, "RPBE against r²SCAN+rVV10": {"on_each_member's_sign": {"agree": 2, "disagree": 0}, "on_each_pair's_order": {"agree": 1, "disagree": 0}, "mean_difference": -0.035, "mean_absolute_difference_as_percent_of_the_mean_size": 2.3, "mean_absolute_difference_in_changes_between_members_as_percent_of_their_mean_size": 1.8}}}, {"quantity": "the saddle's energy from the gas, in eV", "methods_and_checks": ["Plane-wave PAW DFT on slabs in the DFT code, with no zero-point terms. A learned potential proposed the structures, r²SCAN+rVV10 converged them, and any other method is a single point on those. This sort of step missed our check against measurements. Against 4 measured apparent activation energies, of silanes with silica's OH and of water with Al–CH₃, with zero-point terms added, r²SCAN+rVV10 was off by 0.27 eV on average (31% of their mean size), and too low in 2. On the same structures the error was 0.26 eV (30%) in HSE06-D3(BJ), 0.28 eV (33%) in rev-vdW-DF2, 0.48 eV (56%) in RPBE. Of 5 differences over 0.3 eV between those cases, r²SCAN+rVV10 had the right sign in 3, and was off by 0.45 eV (55%) on average. One reference was measured in supercritical CO₂, and one is our slope through two measured rates. No barrier of a metal precursor, or on a nitride, was checked. As a rough test of energies, one molecule's ligand exchanges in r²SCAN+rVV10 released this share of a whole cycle's measured heat, which includes the film's condensation: 72% for Al₂O₃. RPBE has no dispersion term, so can put a state that dispersion binds, as it does a large adsorbed molecule, far too high. The methods' agreement is therefore also counted without it. A value “on a cluster” is a hybrid's on the slab, corrected to the named method on a cluster that is cut from it, and so isn't independent of that hybrid's."], "members": [{"member": "H₂O", "note": "Its own record lists a doubt.", "r²SCAN+rVV10": 0.29, "CCSD(T) on a cluster": 0.55, "HSE06-D3(BJ)": 0.42, "rev-vdW-DF2": 0.38, "RPBE": 0.72, "ωB97M-V": 0.48}, {"member": "NH₃", "r²SCAN+rVV10": 0.74, "CCSD(T) on a cluster": 1.01, "HSE06-D3(BJ)": 0.81, "rev-vdW-DF2": 0.78, "RPBE": 1.02, "ωB97M-V": 0.96}], "agreement": {"margin": 0.03, "all methods but CCSD(T) on a cluster and RPBE": {"on_each_member's_sign": {"agree": 2, "disagree": 0}, "on_each_pair's_order": {"agree": 1, "disagree": 0}}, "all methods": {"on_each_member's_sign": {"agree": 2, "disagree": 0}, "on_each_pair's_order": {"agree": 1, "disagree": 0}}, "HSE06-D3(BJ) against r²SCAN+rVV10": {"on_each_member's_sign": {"agree": 2, "disagree": 0}, "on_each_pair's_order": {"agree": 1, "disagree": 0}, "mean_difference": 0.1, "mean_absolute_difference_as_percent_of_the_mean_size": 19.4, "mean_absolute_difference_in_changes_between_members_as_percent_of_their_mean_size": 13.3}, "rev-vdW-DF2 against r²SCAN+rVV10": {"on_each_member's_sign": {"agree": 2, "disagree": 0}, "on_each_pair's_order": {"agree": 1, "disagree": 0}, "mean_difference": 0.065, "mean_absolute_difference_as_percent_of_the_mean_size": 12.6, "mean_absolute_difference_in_changes_between_members_as_percent_of_their_mean_size": 11.1}, "ωB97M-V against r²SCAN+rVV10": {"on_each_member's_sign": {"agree": 2, "disagree": 0}, "on_each_pair's_order": {"agree": 1, "disagree": 0}, "mean_difference": 0.205, "mean_absolute_difference_as_percent_of_the_mean_size": 39.8, "mean_absolute_difference_in_changes_between_members_as_percent_of_their_mean_size": 6.7}, "CCSD(T) on a cluster against r²SCAN+rVV10": {"on_each_member's_sign": {"agree": 2, "disagree": 0}, "on_each_pair's_order": {"agree": 1, "disagree": 0}, "mean_difference": 0.265, "mean_absolute_difference_as_percent_of_the_mean_size": 51.5, "mean_absolute_difference_in_changes_between_members_as_percent_of_their_mean_size": 2.2}, "RPBE against r²SCAN+rVV10": {"on_each_member's_sign": {"agree": 2, "disagree": 0}, "on_each_pair's_order": {"agree": 1, "disagree": 0}, "mean_difference": 0.355, "mean_absolute_difference_as_percent_of_the_mean_size": 68.9, "mean_absolute_difference_in_changes_between_members_as_percent_of_their_mean_size": 33.3}}}, {"quantity": "the adsorption energy, in eV", "methods_and_checks": ["Plane-wave PAW DFT on slabs in the DFT code, with no zero-point terms. A learned potential proposed the structures, r²SCAN+rVV10 converged them, and any other method is a single point on those. This sort of step missed our check against measurements. Against 4 measured apparent activation energies, of silanes with silica's OH and of water with Al–CH₃, with zero-point terms added, r²SCAN+rVV10 was off by 0.27 eV on average (31% of their mean size), and too low in 2. On the same structures the error was 0.26 eV (30%) in HSE06-D3(BJ), 0.28 eV (33%) in rev-vdW-DF2, 0.48 eV (56%) in RPBE. Of 5 differences over 0.3 eV between those cases, r²SCAN+rVV10 had the right sign in 3, and was off by 0.45 eV (55%) on average. One reference was measured in supercritical CO₂, and one is our slope through two measured rates. No barrier of a metal precursor, or on a nitride, was checked. As a rough test of energies, one molecule's ligand exchanges in r²SCAN+rVV10 released this share of a whole cycle's measured heat, which includes the film's condensation: 72% for Al₂O₃. RPBE has no dispersion term, so can put a state that dispersion binds, as it does a large adsorbed molecule, far too high. The methods' agreement is therefore also counted without it. A value “on a cluster” is a hybrid's on the slab, corrected to the named method on a cluster that is cut from it, and so isn't independent of that hybrid's."], "members": [{"member": "H₂O", "note": "Its own record lists a doubt.", "r²SCAN+rVV10": -0.93, "CCSD(T) on a cluster": -0.8, "HSE06-D3(BJ)": -0.89, "rev-vdW-DF2": -0.85, "RPBE": -0.47, "ωB97M-V": -0.8}, {"member": "NH₃", "note": "In its adsorbed state a bond of the surface's own has already changed.", "r²SCAN+rVV10": -1.05, "CCSD(T) on a cluster": -0.98, "HSE06-D3(BJ)": -1.04, "rev-vdW-DF2": -0.97, "RPBE": -0.73, "ωB97M-V": -0.98}], "agreement": {"margin": 0.03, "all methods but CCSD(T) on a cluster and RPBE": {"on_each_member's_sign": {"agree": 2, "disagree": 0}, "on_each_pair's_order": {"agree": 1, "disagree": 0}}, "all methods": {"on_each_member's_sign": {"agree": 2, "disagree": 0}, "on_each_pair's_order": {"agree": 1, "disagree": 0}}, "HSE06-D3(BJ) against r²SCAN+rVV10": {"on_each_member's_sign": {"agree": 2, "disagree": 0}, "on_each_pair's_order": {"agree": 1, "disagree": 0}, "mean_difference": 0.025, "mean_absolute_difference_as_percent_of_the_mean_size": 2.5, "mean_absolute_difference_in_changes_between_members_as_percent_of_their_mean_size": 25.0}, "rev-vdW-DF2 against r²SCAN+rVV10": {"on_each_member's_sign": {"agree": 2, "disagree": 0}, "on_each_pair's_order": {"agree": 1, "disagree": 0}, "mean_difference": 0.08, "mean_absolute_difference_as_percent_of_the_mean_size": 8.1, "mean_absolute_difference_in_changes_between_members_as_percent_of_their_mean_size": 0.0}, "ωB97M-V against r²SCAN+rVV10": {"on_each_member's_sign": {"agree": 2, "disagree": 0}, "on_each_pair's_order": {"agree": 1, "disagree": 0}, "mean_difference": 0.1, "mean_absolute_difference_as_percent_of_the_mean_size": 10.1, "mean_absolute_difference_in_changes_between_members_as_percent_of_their_mean_size": 50.0}, "CCSD(T) on a cluster against r²SCAN+rVV10": {"on_each_member's_sign": {"agree": 2, "disagree": 0}, "on_each_pair's_order": {"agree": 1, "disagree": 0}, "mean_difference": 0.1, "mean_absolute_difference_as_percent_of_the_mean_size": 10.1, "mean_absolute_difference_in_changes_between_members_as_percent_of_their_mean_size": 50.0}, "RPBE against r²SCAN+rVV10": {"on_each_member's_sign": {"agree": 2, "disagree": 0}, "on_each_pair's_order": {"agree": 1, "disagree": 0}, "mean_difference": 0.39, "mean_absolute_difference_as_percent_of_the_mean_size": 39.4, "mean_absolute_difference_in_changes_between_members_as_percent_of_their_mean_size": 116.7}}}, {"quantity": "the reaction energy, in eV", "methods_and_checks": ["Plane-wave PAW DFT on slabs in the DFT code, with no zero-point terms. A learned potential proposed the structures, r²SCAN+rVV10 converged them, and any other method is a single point on those. This sort of step missed our check against measurements. Against 4 measured apparent activation energies, of silanes with silica's OH and of water with Al–CH₃, with zero-point terms added, r²SCAN+rVV10 was off by 0.27 eV on average (31% of their mean size), and too low in 2. On the same structures the error was 0.26 eV (30%) in HSE06-D3(BJ), 0.28 eV (33%) in rev-vdW-DF2, 0.48 eV (56%) in RPBE. Of 5 differences over 0.3 eV between those cases, r²SCAN+rVV10 had the right sign in 3, and was off by 0.45 eV (55%) on average. One reference was measured in supercritical CO₂, and one is our slope through two measured rates. No barrier of a metal precursor, or on a nitride, was checked. As a rough test of energies, one molecule's ligand exchanges in r²SCAN+rVV10 released this share of a whole cycle's measured heat, which includes the film's condensation: 72% for Al₂O₃. RPBE has no dispersion term, so can put a state that dispersion binds, as it does a large adsorbed molecule, far too high. The methods' agreement is therefore also counted without it. A value “on a cluster” is a hybrid's on the slab, corrected to the named method on a cluster that is cut from it, and so isn't independent of that hybrid's."], "members": [{"member": "H₂O", "note": "Its own record lists a doubt.", "r²SCAN+rVV10": -1.49, "CCSD(T) on a cluster": -1.47, "HSE06-D3(BJ)": -1.37, "rev-vdW-DF2": -1.4, "RPBE": -1.38, "ωB97M-V": -1.43}, {"member": "NH₃", "r²SCAN+rVV10": -0.95, "HSE06-D3(BJ)": -0.86, "rev-vdW-DF2": -0.87, "RPBE": -0.73, "ωB97M-V": -0.9}], "agreement": {"margin": 0.03, "all methods but CCSD(T) on a cluster and RPBE": {"on_each_member's_sign": {"agree": 2, "disagree": 0}, "on_each_pair's_order": {"agree": 1, "disagree": 0}}, "all methods": {"on_each_member's_sign": {"agree": 2, "disagree": 0}, "on_each_pair's_order": {"agree": 1, "disagree": 0}}, "HSE06-D3(BJ) against r²SCAN+rVV10": {"on_each_member's_sign": {"agree": 2, "disagree": 0}, "on_each_pair's_order": {"agree": 1, "disagree": 0}, "mean_difference": 0.105, "mean_absolute_difference_as_percent_of_the_mean_size": 8.6, "mean_absolute_difference_in_changes_between_members_as_percent_of_their_mean_size": 5.6}, "rev-vdW-DF2 against r²SCAN+rVV10": {"on_each_member's_sign": {"agree": 2, "disagree": 0}, "on_each_pair's_order": {"agree": 1, "disagree": 0}, "mean_difference": 0.085, "mean_absolute_difference_as_percent_of_the_mean_size": 7.0, "mean_absolute_difference_in_changes_between_members_as_percent_of_their_mean_size": 1.9}, "ωB97M-V against r²SCAN+rVV10": {"on_each_member's_sign": {"agree": 2, "disagree": 0}, "on_each_pair's_order": {"agree": 1, "disagree": 0}, "mean_difference": 0.055, "mean_absolute_difference_as_percent_of_the_mean_size": 4.5, "mean_absolute_difference_in_changes_between_members_as_percent_of_their_mean_size": 1.9}, "RPBE against r²SCAN+rVV10": {"on_each_member's_sign": {"agree": 2, "disagree": 0}, "on_each_pair's_order": {"agree": 1, "disagree": 0}, "mean_difference": 0.165, "mean_absolute_difference_as_percent_of_the_mean_size": 13.5, "mean_absolute_difference_in_changes_between_members_as_percent_of_their_mean_size": 20.4}}}]}